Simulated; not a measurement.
{"formula": "Al2Sn(BO3)2F2", "space_group": "I4_1/amd", "property": "effective masses", "method": {"name": "r²SCAN without spin–orbit coupling or phonons, as the bare bands' conductivity masses, averaged over each edge's carriers at 300 K", "program": "The DFT code and BoltzTraP2 26.3.1", "known_error": "We have no test on bands as narrow as its holes', whose masses depend strongly on the functional, and whose real carriers often hop as small polarons, while in our tests the electrons' masses of 12 semiconductors were 8% off HSE06's."}, "notes": ["A carrier's mass is the harmonic mean over directions.", "The distance to the next band is the least at one k-point, among the states within 0.1 eV of the edge.", "Spin–orbit coupling on its heavy atoms can change the masses markedly.", "Values are capped at 50 mₑ. A heavier mass is only rough, and the interpolation's noise can make it far too light.", "Coordinates of k are in the reciprocal axes of the conventional cell.", "The remaining notes are on the crystal's structure and ground state.", "The gap in r²SCAN is typically 20 to 30% too narrow, by our tests."], "values": {"electron_mass_mₑ": 1.4, "electron_masses_by_direction_mₑ": {"in the ab plane": 1.5, "along c": 1.2}, "electron_density_of_states_mass_mₑ": 2.1, "effective_density_of_conduction_states_at_300_K_per_cm3": 7.8e+19, "conduction_bottom_at": "zone-boundary point k = (1, 0, 0)", "distance_to_the_next_conduction_band_eV": 0.0, "hole_mass_mₑ": 4.8, "hole_masses_by_direction_mₑ": {"in the ab plane": "over 50", "along c": 1.7}, "hole_density_of_states_mass_mₑ": 8.8, "effective_density_of_valence_states_at_300_K_per_cm3": 6.5e+20, "valence_top_at": "Γ", "distance_to_the_next_valence_band_eV": 0.0}, "structure": {"origin_choice": 2, "cell": {"a": 11.868, "c": 10.301}, "sites": [["Al", "16f", 0.1229, 0, 0], ["Sn", "8e", 0, 0.25, 0.1565], ["B", "16h", 0, 0.0851, 0.7761], ["O", "16h", 0, 0.0138, 0.8801], ["O", "32i", 0.0957, 0.1276, 0.72], ["F", "16g", 0.2294, 0.4794, 0.875]], "relaxed_in": "r²SCAN", "starting_structure": "a measured one from the Crystallography Open Database"}, "ground_state": {"method": "r²SCAN", "program": "dft", "energy_above_hull_meV_per_atom": 0, "magnetic_order": "none"}, "notes_on_the_results": {"notes": ["Two bands meet at the conduction bottom.", "Holes, whose edge lies at Γ: 62 mₑ in the ab plane and 1.68 along c, with a harmonic mean of 4.79. Their density-of-states mass, with all bands and valleys, is 8.76 mₑ. At the edge's own wavevector, the next band lies 0.07 eV lower. Among the states within 0.1 eV of the edge, that vertical distance falls to zero."]}, "run_times": {"this_property": ["r²SCAN single point with band energies, 5 runs (52 atoms, 3×3×3 k-mesh): from 15 s (bands at 13 k-points) to 1.8 min (bands at 320 k-points) on 16 vCPUs (AMD EPYC), summing to 5.4 min.", "BoltzTraP2, band interpolation and Boltzmann transport (52 atoms, 5 bands, 182 irreducible k-points): 2 s on 4 vCPUs (AMD EPYC).", "Together these used 87 vCPU-minutes."]}}